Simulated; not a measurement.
{"formula": "CoPtTeO6", "space_group": "P4_2nm", "property": "magnetic ground state among collinear orders", "method": {"name": "r²SCAN+U (U = 2.3 eV on Co)", "program": "dft", "known_error": "On oxides and halides with a U in our tests, it told rightly whether a magnet has a net moment or is an antiferromagnet in 158 of 184, missed measured ordered moments by 0.3 μB on average, and gave an order to 10 of 11 that really have none. Its competing phases and elements may have used one too. Put on one zero, their energies agreed within 0.13 meV per atom in nine of ten, but about one magnetic run in fifty ended in another state."}, "notes": ["The moments are spins alone, and a site's is that within a sphere whose radius is about 0.4 of its atom's shortest bond.", "The values with spin–orbit coupling rest on a further run, with no atom moved and the spins started along c. All the others leave it out.", "In our tests on oxides, the gap in r²SCAN with a U missed measured ones by 0.5 eV on average, and was about as often too wide as too narrow."], "caution": "Some of these results are doubtful; see the notes after them.", "values": {"magnetic_order": "antiferromagnetic", "kind_of_order_is_decided_in_this_method": true, "net_moment_μB_per_formula_unit": 0.0, "site_moments_μB": {"Co": [2.56, -2.56]}, "with_spin_orbit": {"sizes_of_spin_moments_μB": {"Co": 2.56}}, "without_it_on_the_same_k_points": {"sizes_of_spin_moments_μB": {"Co": 2.56}}, "list_of_orders": [{"order": "the ground state's order (spins opposed in half of the Co–Co pairs at 4.60 Å and half at 5.69 Å)", "energy_meV_per_magnetic_atom": -9.8}, {"order": "spins opposed in all of the Co–Co pairs at 4.60 Å and half at 5.69 Å", "energy_meV_per_magnetic_atom": -5.6}, {"order": "spins opposed in none of the Co–Co pairs at 4.60 Å and all at 5.69 Å", "energy_meV_per_magnetic_atom": -3.3}, {"order": "spins opposed in none of the Co–Co pairs at 4.60 Å and half at 5.69 Å", "energy_meV_per_magnetic_atom": -1.8}, {"order": "parallel spins", "energy_meV_per_magnetic_atom": 0}]}, "structure": {"cell": {"a": 4.597, "c": 9.331}, "sites": [["Co", "2a", 0, 0, 0], ["Pt", "2a", 0, 0, 0.3338], ["Te", "2a", 0, 0, 0.669], ["O", "4c", 0.1897, 0.1897, 0.5045], ["O", "4c", 0.1923, 0.1923, 0.8286], ["O", "4c", 0.1995, 0.1995, 0.1682]], "relaxed_in": "r²SCAN+U (U = 2.3 eV on Co)", "starting_structure": "a calculated one from the Alexandria database"}, "ground_state": {"method": "r²SCAN+U", "program": "dft", "energy_above_hull_meV_per_atom": 0}, "notes_on_the_results": {"notes": ["By their coarse meshes of k-points, the list's energies can be several meV off.", "Spins are opposed in half of the Co–Co pairs at 4.60 Å and in half at 5.69 Å. The spins form (100) layers 2.3 Å apart, two up and two down.", "This is the lowest state found from eight collinear starts. The list's distances and energies, per Co, are from rougher runs with fewer k-points, on the structure relaxed from parallel spins. With the full k-points, and relaxed only where that promised a gain, this state lies 9.8 meV per Co below parallel spins. Relaxing this order promised next to no gain, so its structure is the one to which the parallel start relaxed. The list leaves out the state without moments, which lies at +1551.", "The electrons with a U may settle in several states, and this is the lowest that a search found in this cell."]}}